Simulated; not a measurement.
{"formula": "AgVP2S6", "space_group": "P2/c", "property": "Raman spectrum", "method": {"name": "harmonic modes at Γ, from force constants by displacements in r²SCAN+rVV10", "program": "The DFT code, with our own scripts for the modes and their symmetries", "known_error": "In our tests on 11 magnets with a gap, ten of them with a U, half of 62 measured Raman lines were met within 1.2%, and nine in ten within 3.8%."}, "notes": ["Only a few kinds of bond are examined in naming a mode's motion, so it may also stretch others.", "Scattering by magnons is left out.", "The remaining notes are on the crystal's structure and ground state.", "Without a U, the gap in r²SCAN+rVV10 of a compound with moments on an open d shell can be several times too narrow.", "r²SCAN+rVV10 can choose the wrong magnetic order, or give one to a crystal that really has none."], "caution": "The crystal's structure or ground state is in some doubt; see the notes after the results.", "structure": {"cell": {"a": 6.768, "b": 10.647, "c": 5.929, "beta": 106.64}, "sites": [["Ag", "2e", 0, 0.0642, 0.25], ["V", "2e", 0, 0.4183, 0.25], ["P", "4g", 0.1705, 0.2529, 0.8004], ["S", "4g", 0.2284, 0.421, 0.9911], ["S", "4g", 0.2402, 0.2694, 0.4883], ["S", "4g", 0.2826, 0.1023, 0.9852]], "relaxed_in": "r²SCAN+rVV10", "starting_structure": "a measured one from the Crystallography Open Database"}, "values": {"lines_allowed_by_symmetry": 30, "strongest_line_cm-1": null, "strongest_line_percent_of_area": null, "strongest_line_efficiency_1e-9_per_cm_per_sr": null, "total_efficiency_1e-9_per_cm_per_sr": null, "lines": [{"frequency_cm-1": 20, "symmetry": "Bg", "kinetic_energy_and_motion": "Ag 66%, S 26%"}, {"frequency_cm-1": 34, "symmetry": "Bg", "kinetic_energy_and_motion": "Ag 88%"}, {"frequency_cm-1": 49, "symmetry": "Ag", "kinetic_energy_and_motion": "Ag 92%"}, {"frequency_cm-1": 72, "symmetry": "Bg", "kinetic_energy_and_motion": "S 47%, Ag 30%, P 18%"}, {"frequency_cm-1": 95, "symmetry": "Bg", "kinetic_energy_and_motion": "S 56%, P 22%, V 16%; shifts PS₃ groups"}, {"frequency_cm-1": 107, "symmetry": "Ag", "kinetic_energy_and_motion": "S 75%"}, {"frequency_cm-1": 124, "symmetry": "Bg", "kinetic_energy_and_motion": "S 51%, V 45%"}, {"frequency_cm-1": 146, "symmetry": "Ag", "kinetic_energy_and_motion": "S 78%, V 16%"}, {"frequency_cm-1": 154, "symmetry": "Bg", "kinetic_energy_and_motion": "S 82%; turns PS₃ groups"}, {"frequency_cm-1": 156, "symmetry": "Ag", "kinetic_energy_and_motion": "S 50%, V 46%"}, {"frequency_cm-1": 163, "symmetry": "Ag", "kinetic_energy_and_motion": "S 68%, P 29%; shifts PS₃ groups"}, {"frequency_cm-1": 163, "symmetry": "Bg", "kinetic_energy_and_motion": "S 81%, P 15%; shifts PS₃ groups"}, {"frequency_cm-1": 178, "symmetry": "Bg", "kinetic_energy_and_motion": "S 61%, V 35%"}, {"frequency_cm-1": 202, "symmetry": "Bg", "kinetic_energy_and_motion": "S 62%, P 19%, V 19%"}, {"frequency_cm-1": 204, "symmetry": "Ag", "kinetic_energy_and_motion": "S 95%; turns PS₃ groups"}, {"frequency_cm-1": 216, "symmetry": "Ag", "kinetic_energy_and_motion": "S 76%, P 19%"}, {"frequency_cm-1": 224, "symmetry": "Bg", "kinetic_energy_and_motion": "S 53%, P 27%, V 20%"}, {"frequency_cm-1": 253, "symmetry": "Ag", "kinetic_energy_and_motion": "S 95%"}, {"frequency_cm-1": 276, "symmetry": "Ag", "kinetic_energy_and_motion": "S 87%"}, {"frequency_cm-1": 284, "symmetry": "Bg", "kinetic_energy_and_motion": "S 82%; bends PS₃ groups"}, {"frequency_cm-1": 294, "symmetry": "Ag", "kinetic_energy_and_motion": "S 87%; bends PS₃ groups"}, {"frequency_cm-1": 295, "symmetry": "Bg", "kinetic_energy_and_motion": "S 66%, V 23%"}, {"frequency_cm-1": 308, "symmetry": "Bg", "kinetic_energy_and_motion": "S 71%, V 27%"}, {"frequency_cm-1": 374, "symmetry": "Ag", "kinetic_energy_and_motion": "S 82%, P 18%"}, {"frequency_cm-1": 426, "symmetry": "Bg", "kinetic_energy_and_motion": "S 71%, P 28%; stretches P–S"}, {"frequency_cm-1": 508, "symmetry": "Ag", "kinetic_energy_and_motion": "P 64%, S 34%; stretches P–S antisymmetrically"}, {"frequency_cm-1": 525, "symmetry": "Bg", "kinetic_energy_and_motion": "P 58%, S 40%; stretches P–S antisymmetrically"}, {"frequency_cm-1": 545, "symmetry": "Ag", "kinetic_energy_and_motion": "P 73%, S 27%; stretches P–S"}, {"frequency_cm-1": 618, "symmetry": "Bg", "kinetic_energy_and_motion": "P 60%, S 40%; stretches P–S antisymmetrically"}, {"frequency_cm-1": 653, "symmetry": "Ag", "kinetic_energy_and_motion": "P 61%, S 39%; stretches P–S antisymmetrically"}], "optical_modes_by_where_symmetry_allows_them": {"Raman": "14Ag + 16Bg", "infrared": "13Au + 14Bu"}}, "ground_state": {"method": "r²SCAN+rVV10", "program": "dft", "energy_above_hull_meV_per_atom": 0, "magnetic_order": "antiferromagnetic"}, "notes_on_the_results": {"notes": ["The lines' areas aren't calculated. The DFT code gives a magnet's only in a GGA, and in PBEsol without a U this one has no gap, or almost none.", "A separate calculation of its harmonic spectrum, by frozen waves, found no imaginary mode at its own wavevectors.", "The remaining notes are on the crystal's structure and ground state.", "Against the structure on which the magnetic orders were first compared, the lowest one's relaxation strains the crystal by up to 1.6% and shifts atoms by up to 0.13 Å."]}, "run_times": {"this_property": ["r²SCAN+rVV10 finite-difference Γ-point phonons with their ground state, 2 runs (20 atoms, spin-polarised): 1.7 h (100 k-points) and 3.4 h (400 k-points) on 16 vCPUs (AMD EPYC).", "PBEsol single point (20 atoms, 24 k-points, spin-polarised): 17 s on 4 vCPUs (AMD EPYC).", "Together these used 82 vCPU-hours."]}}